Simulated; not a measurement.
{"step": "cyclo[CCCHCHCH]* → CCHCHCHC*", "face": "RhAl(110)", "about": "Part of a network of reactions for the thermal atomic layer deposition of RhAl on itself. The slab was cut from the crystal at rev-vdW-DF2's lattice (a = 2.990 Å), and is 6.4 Å thick, with its lowest 50% of atoms held and Al and Rh outermost. In rev-vdW-DF2 it had the lowest surface energy of 8 endings of 5 low-index faces that aren't polar, each in its smallest cell, at chemical potentials midway between those of the film's equilibria with its two neighbouring solids. In rev-vdW-DF2's tests of this slab with Cl, CO and an adatom, a finer k-mesh than the energies' moved an energy of adsorption by up to 0.04 eV (2.3%), a wider cell (where the site was the same) by 0.009 eV (0.5%), and more held layers by 0.06 eV (3.7%), where the percentages are of those energies' mean size.", "method": "Plane-wave PAW DFT in our DFT code. rev-vdW-DF2 made the structures and vibrations, from starts that learned potentials proposed, and r²SCAN+rVV10, optB88-vdW and RPBE are single points on those structures. optB88-vdW is close kin to rev-vdW-DF2, so their agreement shows little, and RPBE has no dispersion, so it binds large fragments too weakly. A star marks what is adsorbed. Each fragment is alone in its cell on a clean face, where a film that grows is crowded and rough. Energies are electronic, with no zero-point energy unless they say so. The slab is Al32Rh32, with its lowest 32 atoms held, in a cell of 1.01 nm² by 25 Å, with a dipole correction. Its k-mesh is 2×2 shifted for structures and 3×3 for energies, which are extrapolated from a Gaussian smearing of 0.2 eV. Each energy had a search for lower electronic states. rev-vdW-DF2's also tested for a magnet, and the other methods have spin only where it found one. Wavenumbers are with the slab held still, so by the reduced mass the stretch of a bond to one of its atoms is too low, by up to about half where that atom is much the lighter. Reactants and products are each at their lowest found, and apart, from runs that aren't among those timed here. Atoms count as bonded within 1.22 times the sum of their covalent radii plus 0.1 Å, and hollows of different stacking aren't told apart.", "search": "The learned potential PET-MAD began 18 scans and 40 guesses with the bonds half made, and refined the lowest, which it also tried at 24 other places. Another learned potential climbed from 32 copies of the lowest tops. DFT tried 4 of the lowest paths, and a lower one may exist. Moves between sites and conformers are taken to be faster than the step. One calculator jumped between all these structures, which is the likely cause of any warning on its trajectory's energy.", "known_errors": ["Against 15 barriers of small molecules on Ru, Rh, Ir and NiAl, derived from measurements (three are those of functionals that match molecular beams, one of them RPBE), the mean absolute error was 0.41 eV (46% of the mean size) in rev-vdW-DF2, 0.50 (55%) in r²SCAN+rVV10, 0.35 (39%) in optB88-vdW and 0.16 (18%) in RPBE. On average rev-vdW-DF2 put the 7 from the gas 0.56 eV (77%) too low, the 5 splittings on the surface 0.29 eV (31%) too low and the 3 recombinations 0.28 eV (22%) too high. In rev-vdW-DF2, 29 differences between them of over 0.2 eV (0.87 on average) were 58% off, and 86% had the right sign. So rev-vdW-DF2 missed our pass mark (0.2 eV and 25%, with differences under 50% off and 85% right in sign). RPBE met it. Trends between faces are barely tested. No measured case had a halogen, a precursor or a large ligand, or was on Mo or a silicide.", "A random 162 steps were searched again on PET-MAD alone, about three times as hard and from another seed. In rev-vdW-DF2 its top was over 0.1 eV lower (about 14% of a typical barrier) in 24, and that much higher in 11. Only 10 of the lower ones were converged saddles that lead to the products, and those were at most 0.5 eV lower.", "As a test of the program alone, VASP made r²SCAN+rVV10 single points on the same structures for 1099 steps of smaller fragments without spin. Its barriers differed from our DFT code's by a mean 0.004 eV (0.6% of their mean size), and by at most 0.03."], "outcome": "The top is a saddle that was converged on DFT's forces, with a negative curvature along its mode. DFT relaxations from its two sides gave the structures before and after it. Those could stop at 0.05 eV/Å, so either may be a shelf and no true minimum.", "top_above_the_reactants_eV": {"rev-vdW-DF2": 0.88, "r²SCAN+rVV10": 0.95, "optB88-vdW": 0.88, "RPBE": 0.93, "range": "0.07 eV, 8% of their mean size (0.07 eV without RPBE)"}, "reaction_energy_eV": {"rev-vdW-DF2": 0.25, "r²SCAN+rVV10": 0.31, "optB88-vdW": 0.29, "RPBE": 0.31, "range": "0.06 eV, 21% of their mean size (0.06 eV without RPBE)", "signs": "agree"}, "rates": {"about": "By transition-state theory, at kT/h over the highest in free energy of the top and the two sides, with no tunnelling, diffusion or count of equivalent paths. Where two fragments meet, a constant is per site, and is to be multiplied by both coverages. The adsorbate's atoms vibrate harmonically on a rigid slab, with imaginary modes and those under 50 cm⁻¹ raised to that, which understates the entropy of what is loosely bound.", "°C": [200, 300, 400], "forward": {"rev-vdW-DF2_zero_point_change_to_the_top_eV": -0.05, "rev-vdW-DF2_prefactor_over_the_top_at_300_°C_per_s": "8.4e+12", "log10_rate_constant_per_s": {"rev-vdW-DF2": [4.0, 5.6, 6.7], "r²SCAN+rVV10": [3.3, 5.0, 6.2], "optB88-vdW": [4.0, 5.6, 6.7], "RPBE": [3.5, 5.2, 6.4], "range": [0.7, 0.6, 0.5], "range_without_RPBE": [0.7, 0.6, 0.5]}}, "backward": {"rev-vdW-DF2_zero_point_change_to_the_top_eV": -0.02, "rev-vdW-DF2_prefactor_over_the_top_at_300_°C_per_s": "1.8e+13", "log10_rate_constant_per_s": {"rev-vdW-DF2": [6.7, 7.9, 8.7], "r²SCAN+rVV10": [6.7, 7.9, 8.7], "optB88-vdW": [7.2, 8.3, 9.1], "RPBE": [7.0, 8.1, 8.9], "range": [0.5, 0.4, 0.4], "range_without_RPBE": [0.5, 0.4, 0.4]}}}, "in_rev-vdW-DF2": {"apart": {"cyclo[CCCHCHCH]*": "C to 2 Al and 1 Rh (×2)", "CCHCHCHC*": "C to 1 Al and 2 Rh (×2)"}, "along_the_path": {"before": {"eV_against_the_top_on_the_structures_mesh": -0.98, "parting_C1–C2_Å": 1.52, "bonded": "C to 2 Al and 1 Rh (×2)"}, "top": {"eV_against_the_top_on_the_structures_mesh": 0.0, "parting_C1–C2_Å": 1.95, "bonded": "C to 1 Al and 2 Rh (×2)"}, "after": {"eV_against_the_top_on_the_structures_mesh": -0.1, "parting_C1–C2_Å": 2.6, "bonded": "C to 1 Al and 2 Rh (×2)"}}, "at_the_top": {"bonds_to_the_slab_Å": {"C1–Al(s)": [1.96], "C1–Rh(s)": [2.27, 2.27], "C2–Al(s)": [1.96], "C2–Rh(s)": [2.27, 2.28]}, "own_bonds_Å": {"C2–C3": 1.39, "C3–H4": 1.09, "C3–C5": 1.4, "C5–H6": 1.09, "C1–C7": 1.39, "C5–C7": 1.4, "C7–H8": 1.09}, "bader_charge_e": -1.14, "bader_charges_e": {"C1": -0.65, "C2": -0.66, "C3": 0.01, "H4": 0.05, "C5": -0.01, "H6": 0.04, "C7": 0.01, "H8": 0.05}, "work_function_eV": {"clean": 5.05, "with_it": 4.43}, "d_band_centre_of_the_bonded_atoms_when_clean_eV": -1.61, "largest_move_of_a_slab_atom_Å": 0.41, "wavenumbers_cm-1": "78i 64 109 121 175 358 372 492 527 687 736 812 822 904 1055 1072 1175 1239 1303 1424 1453 3088 3092 3112", "structure_Å": "C1 0.00 0.00 1.28; C2 1.59 -1.13 1.28; C3 1.76 -1.23 2.66; H4 2.58 -1.81 3.09; C5 0.81 -0.55 3.44; H6 0.81 -0.54 4.53; C7 -0.15 0.12 2.66; H8 -0.97 0.71 3.09; Al(s) 0.80 -0.56 -0.41; Rh(s) -0.12 1.81 -0.09; Rh(s) -1.74 -0.48 -0.09; Rh(s) 1.72 -2.93 -0.09; Rh(s) 3.34 -0.63 -0.09"}}, "run_times": ["a search for a fragment's poses with the learned potential PET-MAD (72 atoms): 448 s on 16 vCPUs (Intel Xeon).", "a search for a step's saddles with the learned potential PET-MAD (72 atoms): 422 s on 16 vCPUs (AMD EPYC).", "rev-vdW-DF2 search for a saddle and its ends in our DFT code, with the learned potential PET-MAD choosing the steps, 2 runs (72 atoms): 173 to 806 s each on 16 vCPUs (AMD EPYC, Intel Xeon).", "rev-vdW-DF2 relaxation of a slab in our DFT code (64 atoms): 21 s on 16 vCPUs (AMD EPYC).", "rev-vdW-DF2 single point on a slab in our DFT code, with a search for lower electronic states, 3 runs (64 to 72 atoms): 12 to 255 s each on 16 vCPUs (AMD EPYC, Intel Xeon).", "r²SCAN+rVV10 single point on a slab in our DFT code, with a search for lower electronic states, 2 runs (64 to 72 atoms): 72 to 92 s each on 16 vCPUs (AMD EPYC).", "optB88-vdW single point on a slab in our DFT code, with a search for lower electronic states, 2 runs (64 to 72 atoms): 21 to 133 s each on 16 vCPUs (AMD EPYC, Intel Xeon).", "RPBE single point on a slab in our DFT code, with a search for lower electronic states, 2 runs (64 to 72 atoms): 18 to 39 s each on 16 vCPUs (AMD EPYC, Intel Xeon).", "searches for saddles and their ends with a learned potential, and not DFT (72 atoms): 36 s on one shared H100.", "rev-vdW-DF2 force constants of an adsorbate by finite differences in our DFT code, 2 runs (72 atoms): 350 to 1,036 s each on 16 vCPUs (Intel Xeon)."]}